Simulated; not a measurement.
{"formula": "InSnVBr6", "space_group": "P312", "property": "effective masses", "method": {"name": "r²SCAN+U+rVV10 without spin–orbit coupling or phonons, as the bare bands' conductivity masses, averaged over each edge's carriers at 300 K", "program": "The DFT code and BoltzTraP2 26.3.1"}, "notes": ["A carrier's mass is the harmonic mean over directions.", "The distance to the next band is the least at one k-point, among the states within 0.1 eV of the edge.", "Spin–orbit coupling on its heavy atoms can change the masses markedly.", "The moments are held in their order, which a real crystal may have lost at 300 K. Another order, even of nearly the same energy, can halve or double a heavy mass.", "These masses can depend strongly on the U, and with the same U two codes differed by a quarter in one of our tests. Real carriers in such a crystal may hop as small polarons, which are left out.", "The remaining notes are on the crystal's structure and ground state.", "In our tests on five chlorides and bromides, the gap in r²SCAN with a U was up to 1.5 eV too narrow.", "r²SCAN+U+rVV10 can choose the wrong magnetic order, or give one to a crystal that really has none."], "caution": "Some of these results are doubtful; see the notes after them.", "structure": {"cell": {"a": 7.031, "c": 6.79}, "sites": [["In", "1a", 0, 0, 0], ["Sn", "1d", "1/3", "2/3", 0.5], ["V", "1f", "2/3", "1/3", 0.5], ["Br", "6l", 0.3747, 0.0225, 0.7258]], "relaxed_in": "r²SCAN+U+rVV10 (U = 1 eV on V)", "starting_structure": "a calculated one from the Alexandria database"}, "values": {"electron_mass_mₑ": 3.2, "electron_masses_by_direction_mₑ": {"in the ab plane": 2.3, "along c": 16}, "electron_density_of_states_mass_mₑ": 4.1, "effective_density_of_conduction_states_at_300_K_per_cm3": 2.1e+20, "distance_to_the_next_conduction_band_of_its_spin_eV": 2.22, "hole_mass_mₑ": 1.1, "hole_masses_by_direction_mₑ": {"in the ab plane": 1.3, "along c": 0.74}, "hole_density_of_states_mass_mₑ": 1.0, "effective_density_of_valence_states_at_300_K_per_cm3": 2.6e+19, "distance_to_the_next_valence_band_of_its_spin_eV": 0.46}, "ground_state": {"method": "r²SCAN+U+rVV10", "program": "dft", "energy_above_hull_meV_per_atom": 118, "magnetic_order": "antiferromagnetic"}, "notes_on_the_results": {"notes": ["The gap of these bands, 0.13 eV, is well under HSE06's, 0.43, but HSE06 can overstate the gaps of such compounds, so either may be the nearer.", "The real crystal may be a metal, without these band edges.", "The magnetic cell is twice as large as the crystal's primitive cell. That folds the bands, so the next band can be the same one, brought from another wavevector."], "on_the_method": {"known_error": "We have no test on magnets or on bands as narrow as its electrons', whose masses depend strongly on the functional and the U, and whose real carriers often hop as small polarons."}}, "run_times": {"this_property": ["r²SCAN+U+rVV10 single point with band energies, 6 runs (18 atoms, 160 k-points, spin-polarised): from 95 s (bands at 1 k-point) to 4.7 min (bands at 320 k-points) on 16 vCPUs (Intel Xeon), summing to 21 min.", "BoltzTraP2, band interpolation and Boltzmann transport (18 atoms, 8 bands, 482 irreducible k-points): 4 s on 4 vCPUs (AMD EPYC).", "Together these used 5.5 vCPU-hours."]}}